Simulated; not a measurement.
{"material": "amorphous La₀.₆Ta₀.₄O₁.₃₈N₀.₃₅ on GaN", "family": "amorphous insulators on GaN and silicon carbide", "design": {"channel": "GaN", "host": "La", "guest": "Ta", "share": 0.4, "nitrogen": 0.2}, "what": "one periodic stack of amorphous La₀.₆Ta₀.₄O₁.₃₈N₀.₃₅ and GaN(0001), with two interfaces", "formula": "Ga120La22Ta15H18N135O57", "method": "Quenched from the melt with the learned potential PET-MAD, and partly relaxed in r²SCAN with the channel's inner planes held. The barriers use this stack's line-up, HSE06 edges for the channel, and dielectric-dependent PBE0 edges for the vibrating glass. The channel is two mirrored halves, whose backs are capped with hydrogen and face each other across a gap.", "check_against_measurements": {"summary": "Barriers for holes were compared with 18 photoemission values from three groups, mostly of simple oxides on GaN. A change of insulator within one group's values was 0.63 eV off, against 1.03 eV for predicting no change, but among the metal oxides alone it was hardly better than predicting no change. Barriers for electrons failed the same check (1.6 eV off, no better than no change), and oxynitrides, the interface's own dipole and the other properties are unchecked.", "properties": {"barrier for holes": {"bar": "missed, with an error in a change of 0.63 eV, where 0.5 was allowed and predicting no change gives 1.03", "least_change_taken_as_resolved": "0.65 eV"}}, "failed": {"barrier for electrons": "an error in a change of 1.63 eV, against a bar of 0.50 and 1.60 for predicting no change"}}, "known_limit": "Against 12 measured cases on GaN and SiC, ten of this method's conduction edges were within about 0.8 eV, as often high as low. MgO's was about 3 eV too low, and that of an oxide of Al and Ti 1.5 eV too high. So a change in the barrier for electrons between insulators was no better than predicting none.", "caveats": ["By our own rule, a cell is partly crystallised if its cations' strongest Bragg peak is over half a perfect crystal's. Glassy ones have 0.15 to 0.4 of it, and some lie between.", "The hybrid's gaps of these glasses can miss those of real films by about 2 eV either way. Silica's is 9.9 eV against a measured 8.9 (Afanas'ev and Stesmans, 2000), and MgO's barriers on GaN are 2.3 eV for holes and 0.1 for electrons, against a measured 1.2 and 2.8 (Supardan and colleagues, 2019)."], "against_photoemission": "This very pair wasn't compared. In the check's La₂O₃ on GaN, the barrier for holes is 0.97 eV below one group's measured value. Nitrogen moves the valence edge, and this design may miss by another amount.", "quench_ps": 13.8, "partly_crystallised": false, "strongest_bragg_peak_of_the_cations": 0.326, "barriers_ev": {"electrons": 1.247, "holes": 0.099}, "r2scan_gap_at_one_k_point_ev": 1.649, "largest_force_left_ev_angstrom": 0.175, "structure_from_learned_potential": {"lattice_angstrom": [[9.567, 5.524, 0.0], [-9.567, 5.524, 0.0], [0.0, 0.0, 47.044]], "sites_fractional": [["Ga", 0.9969, 0.5023, 0.5983], ["Ga", 0.1636, 0.8277, 0.595], ["Ga", 0.0039, 0.0003, 0.5919], ["Ga", 0.165, 0.3362, 0.5976], ["Ga", 0.333, 0.6673, 0.5972], ["Ga", 0.329, 0.1644, 0.5919], ["Ga", 0.496, 0.4982, 0.5988], ["Ga", 0.668, 0.8377, 0.598], ["Ga", 0.4959, 0.0019, 0.5945], ["Ga", 0.6664, 0.3346, 0.5888], ["Ga", 0.8285, 0.6683, 0.5973], ["Ga", 0.8353, 0.1665, 0.5978], ["N", 0.1656, 0.6618, 0.5826], ["N", 0.3289, 0.9968, 0.5805], ["N", 0.1659, 0.1721, 0.5811], ["N", 0.3333, 0.5012, 0.5836], ["N", 0.5009, 0.8358, 0.5838], ["N", 0.4991, 0.3346, 0.5823], ["N", 0.6607, 0.6674, 0.584], ["N", 0.8329, 0.0011, 0.5827], ["N", 0.6693, 0.1676, 0.5829], ["N", 0.8317, 0.5034, 0.5825], ["N", 0.9972, 0.8286, 0.5818], ["N", 0.9965, 0.3345, 0.5839], ["Ga", 0.1669, 0.6656, 0.5413], ["Ga", 0.3324, 0.9987, 0.5399], ["Ga", 0.1662, 0.1683, 0.5401], ["Ga", 0.3333, 0.5001, 0.5419], ["Ga", 0.5001, 0.8325, 0.5416], ["Ga", 0.4989, 0.3346, 0.5401], ["Ga", 0.6656, 0.6668, 0.5421], ["Ga", 0.8322, 0.9999, 0.5411], ["Ga", 0.6677, 0.1653, 0.5404], ["Ga", 0.8358, 0.5028, 0.5406], ["Ga", 0.9997, 0.8319, 0.5406], ["Ga", 0.9999, 0.3337, 0.5421], ["N", 0.0, 0.5, 0.5276], ["N", 0.1667, 0.8333, 0.5276], ["N", 0.0, 0.0, 0.5276], ["N", 0.1667, 0.3333, 0.5276], ["N", 0.3333, 0.6667, 0.5276], ["N", 0.3333, 0.1667, 0.5276], ["N", 0.5, 0.5, 0.5276], ["N", 0.6667, 0.8333, 0.5276], ["N", 0.5, 0.0, 0.5276], ["N", 0.6667, 0.3333, 0.5276], ["N", 0.8333, 0.6667, 0.5276], ["N", 0.8333, 0.1667, 0.5276], ["Ga", 0.0, 0.5, 0.486], ["Ga", 0.1667, 0.8333, 0.486], ["Ga", 0.0, 0.0, 0.486], ["Ga", 0.1667, 0.3333, 0.486], ["Ga", 0.3333, 0.6667, 0.486], ["Ga", 0.3333, 0.1667, 0.486], ["Ga", 0.5, 0.5, 0.486], ["Ga", 0.6667, 0.8333, 0.486], ["Ga", 0.5, 0.0, 0.486], ["Ga", 0.6667, 0.3333, 0.486], ["Ga", 0.8333, 0.6667, 0.486], ["Ga", 0.8333, 0.1667, 0.486], ["N", 0.1667, 0.6667, 0.4724], ["N", 0.3333, 1.0, 0.4724], ["N", 0.1667, 0.1667, 0.4724], ["N", 0.3333, 0.5, 0.4724], ["N", 0.5, 0.8333, 0.4724], ["N", 0.5, 0.3333, 0.4724], ["N", 0.6667, 0.6667, 0.4724], ["N", 0.8333, 1.0, 0.4724], ["N", 0.6667, 0.1667, 0.4724], ["N", 0.8333, 0.5, 0.4724], ["N", 0.0, 0.8333, 0.4724], ["N", 1.0, 0.3333, 0.4724], ["Ga", 0.1667, 0.6667, 0.4308], ["Ga", 0.3333, 1.0, 0.4308], ["Ga", 0.1667, 0.1667, 0.4308], ["Ga", 0.3333, 0.5, 0.4308], ["Ga", 0.5, 0.8333, 0.4308], ["Ga", 0.5, 0.3333, 0.4308], ["Ga", 0.6667, 0.6667, 0.4308], ["Ga", 0.8333, 1.0, 0.4308], ["Ga", 0.6667, 0.1667, 0.4308], ["Ga", 0.8333, 0.5, 0.4308], ["Ga", 0.0, 0.8333, 0.4308], ["Ga", 1.0, 0.3333, 0.4308], ["N", 0.0, 0.5, 0.4172], ["N", 0.1667, 0.8333, 0.4172], ["N", 0.0, 0.0, 0.4172], ["N", 0.1667, 0.3333, 0.4172], ["N", 0.3333, 0.6667, 0.4172], ["N", 0.3333, 0.1667, 0.4172], ["N", 0.5, 0.5, 0.4172], ["N", 0.6667, 0.8333, 0.4172], ["N", 0.5, 0.0, 0.4172], ["N", 0.6667, 0.3333, 0.4172], ["N", 0.8333, 0.6667, 0.4172], ["N", 0.8333, 0.1667, 0.4172], ["Ga", 0.0, 0.5, 0.3756], ["Ga", 0.1667, 0.8333, 0.3756], ["Ga", 0.0, 0.0, 0.3756], ["Ga", 0.1667, 0.3333, 0.3756], ["Ga", 0.3333, 0.6667, 0.3756], ["Ga", 0.3333, 0.1667, 0.3756], ["Ga", 0.5, 0.5, 0.3756], ["Ga", 0.6667, 0.8333, 0.3756], ["Ga", 0.5, 0.0, 0.3756], ["Ga", 0.6667, 0.3333, 0.3756], ["Ga", 0.8333, 0.6667, 0.3756], ["Ga", 0.8333, 0.1667, 0.3756], ["N", 0.1667, 0.6667, 0.362], ["N", 0.3333, 1.0, 0.362], ["N", 0.1667, 0.1667, 0.362], ["N", 0.3333, 0.5, 0.362], ["N", 0.5, 0.8333, 0.362], ["N", 0.5, 0.3333, 0.362], ["N", 0.6667, 0.6667, 0.362], ["N", 0.8333, 1.0, 0.362], ["N", 0.6667, 0.1667, 0.362], ["N", 0.8333, 0.5, 0.362], ["N", 0.0, 0.8333, 0.362], ["N", 1.0, 0.3333, 0.362], ["H", 0.3333, 1.0, 0.3403], ["H", 0.1667, 0.1667, 0.3403], ["H", 0.3333, 0.5, 0.3403], ["H", 0.5, 0.8333, 0.3403], ["H", 0.6667, 0.6667, 0.3403], ["H", 0.6667, 0.1667, 0.3403], ["H", 0.8333, 0.5, 0.3403], ["H", 0.0, 0.8333, 0.3403], ["H", 1.0, 0.3333, 0.3403], ["Ga", 0.0039, 0.4993, 0.9985], ["Ga", 0.1708, 0.8324, 0.9998], ["Ga", 0.0029, 0.005, 0.0012], ["Ga", 0.1673, 0.3299, 0.9974], ["Ga", 0.3366, 0.6698, 0.999], ["Ga", 0.3376, 0.1627, 0.998], ["Ga", 0.4938, 0.495, 0.9995], ["Ga", 0.6682, 0.8288, 0.9973], ["Ga", 0.5038, 0.0005, 0.0013], ["Ga", 0.6684, 0.3339, 0.0024], ["Ga", 0.8275, 0.6577, 0.0028], ["Ga", 0.8328, 0.166, 0.0092], ["N", 0.1676, 0.6662, 0.0131], ["N", 0.3347, 0.9977, 0.0134], ["N", 0.1726, 0.1671, 0.0134], ["N", 0.3288, 0.4992, 0.0132], ["N", 0.5057, 0.8341, 0.0133], ["N", 0.4993, 0.331, 0.014], ["N", 0.6626, 0.6623, 0.0134], ["N", 0.8309, 0.9967, 0.0141], ["N", 0.6672, 0.1671, 0.0159], ["N", 0.8382, 0.498, 0.0144], ["N", 0.9992, 0.8306, 0.0128], ["N", 0.0028, 0.332, 0.0135], ["Ga", 0.1673, 0.6669, 0.0548], ["Ga", 0.333, 0.0002, 0.0551], ["Ga", 0.1686, 0.1678, 0.0548], ["Ga", 0.3326, 0.5001, 0.0546], ["Ga", 0.5008, 0.8328, 0.0548], ["Ga", 0.4989, 0.333, 0.0552], ["Ga", 0.6651, 0.6659, 0.0551], ["Ga", 0.8324, 0.9968, 0.0562], ["Ga", 0.6649, 0.1666, 0.0572], ["Ga", 0.8346, 0.4997, 0.0557], ["Ga", 0.0006, 0.833, 0.0551], ["Ga", 0.0035, 0.336, 0.0558], ["N", 0.0, 0.5, 0.0688], ["N", 0.1667, 0.8333, 0.0688], ["N", 0.0, 0.0, 0.0688], ["N", 0.1667, 0.3333, 0.0688], ["N", 0.3333, 0.6667, 0.0688], ["N", 0.3333, 0.1667, 0.0688], ["N", 0.5, 0.5, 0.0688], ["N", 0.6667, 0.8333, 0.0688], ["N", 0.5, 0.0, 0.0688], ["N", 0.6667, 0.3333, 0.0688], ["N", 0.8333, 0.6667, 0.0688], ["N", 0.8333, 0.1667, 0.0688], ["Ga", 0.0, 0.5, 0.1104], ["Ga", 0.1667, 0.8333, 0.1104], ["Ga", 0.0, 0.0, 0.1104], ["Ga", 0.1667, 0.3333, 0.1104], ["Ga", 0.3333, 0.6667, 0.1104], ["Ga", 0.3333, 0.1667, 0.1104], ["Ga", 0.5, 0.5, 0.1104], ["Ga", 0.6667, 0.8333, 0.1104], ["Ga", 0.5, 0.0, 0.1104], ["Ga", 0.6667, 0.3333, 0.1104], ["Ga", 0.8333, 0.6667, 0.1104], ["Ga", 0.8333, 0.1667, 0.1104], ["N", 0.1667, 0.6667, 0.124], ["N", 0.3333, 1.0, 0.124], ["N", 0.1667, 0.1667, 0.124], ["N", 0.3333, 0.5, 0.124], ["N", 0.5, 0.8333, 0.124], ["N", 0.5, 0.3333, 0.124], ["N", 0.6667, 0.6667, 0.124], ["N", 0.8333, 1.0, 0.124], ["N", 0.6667, 0.1667, 0.124], ["N", 0.8333, 0.5, 0.124], ["N", 0.0, 0.8333, 0.124], ["N", 1.0, 0.3333, 0.124], ["Ga", 0.1667, 0.6667, 0.1656], ["Ga", 0.3333, 1.0, 0.1656], ["Ga", 0.1667, 0.1667, 0.1656], ["Ga", 0.3333, 0.5, 0.1656], ["Ga", 0.5, 0.8333, 0.1656], ["Ga", 0.5, 0.3333, 0.1656], ["Ga", 0.6667, 0.6667, 0.1656], ["Ga", 0.8333, 1.0, 0.1656], ["Ga", 0.6667, 0.1667, 0.1656], ["Ga", 0.8333, 0.5, 0.1656], ["Ga", 0.0, 0.8333, 0.1656], ["Ga", 1.0, 0.3333, 0.1656], ["N", 0.0, 0.5, 0.1792], ["N", 0.1667, 0.8333, 0.1792], ["N", 0.0, 0.0, 0.1792], ["N", 0.1667, 0.3333, 0.1792], ["N", 0.3333, 0.6667, 0.1792], ["N", 0.3333, 0.1667, 0.1792], ["N", 0.5, 0.5, 0.1792], ["N", 0.6667, 0.8333, 0.1792], ["N", 0.5, 0.0, 0.1792], ["N", 0.6667, 0.3333, 0.1792], ["N", 0.8333, 0.6667, 0.1792], ["N", 0.8333, 0.1667, 0.1792], ["Ga", 0.0, 0.5, 0.2208], ["Ga", 0.1667, 0.8333, 0.2208], ["Ga", 0.0, 0.0, 0.2208], ["Ga", 0.1667, 0.3333, 0.2208], ["Ga", 0.3333, 0.6667, 0.2208], ["Ga", 0.3333, 0.1667, 0.2208], ["Ga", 0.5, 0.5, 0.2208], ["Ga", 0.6667, 0.8333, 0.2208], ["Ga", 0.5, 0.0, 0.2208], ["Ga", 0.6667, 0.3333, 0.2208], ["Ga", 0.8333, 0.6667, 0.2208], ["Ga", 0.8333, 0.1667, 0.2208], ["N", 0.1667, 0.6667, 0.2344], ["N", 0.3333, 1.0, 0.2344], ["N", 0.1667, 0.1667, 0.2344], ["N", 0.3333, 0.5, 0.2344], ["N", 0.5, 0.8333, 0.2344], ["N", 0.5, 0.3333, 0.2344], ["N", 0.6667, 0.6667, 0.2344], ["N", 0.8333, 1.0, 0.2344], ["N", 0.6667, 0.1667, 0.2344], ["N", 0.8333, 0.5, 0.2344], ["N", 0.0, 0.8333, 0.2344], ["N", 1.0, 0.3333, 0.2344], ["H", 0.3333, 1.0, 0.2561], ["H", 0.1667, 0.1667, 0.2561], ["H", 0.3333, 0.5, 0.2561], ["H", 0.5, 0.8333, 0.2561], ["H", 0.6667, 0.6667, 0.2561], ["H", 0.6667, 0.1667, 0.2561], ["H", 0.8333, 0.5, 0.2561], ["H", 0.0, 0.8333, 0.2561], ["H", 1.0, 0.3333, 0.2561], ["O", 0.0146, 0.999, 0.6313], ["Ta", 0.8193, 0.5858, 0.8532], ["O", 0.4892, 0.0369, 0.6324], ["Ta", 0.3064, 0.9919, 0.6512], ["O", 0.7626, 0.5519, 0.8141], ["La", 0.2995, 0.2877, 0.6654], ["N", 0.9823, 0.9937, 0.9617], ["O", 0.0517, 0.805, 0.7919], ["N", 0.4615, 0.4751, 0.9599], ["O", 0.3481, 0.7044, 0.9608], ["O", 0.4759, 0.4649, 0.7022], ["O", 0.1861, 0.9989, 0.6811], ["Ta", 0.1653, 0.3862, 0.7754], ["O", 0.2023, 0.3915, 0.6999], ["O", 0.4302, 0.6828, 0.6984], ["N", 0.9935, 0.7601, 0.8558], ["Ta", 0.423, 0.0317, 0.8157], ["Ta", 0.314, 0.7207, 0.6734], ["N", 0.1774, 0.8239, 0.6348], ["O", 0.78, 0.3093, 0.6895], ["O", 0.6066, 0.1663, 0.8257], ["Ta", 0.6439, 0.0142, 0.743], ["N", 0.2004, 0.4614, 0.8592], ["O", 0.1609, 0.6735, 0.9029], ["O", 0.7569, 0.1465, 0.7703], ["Ta", 0.0983, 0.8939, 0.8278], ["O", 0.1544, 0.8431, 0.9593], ["O", 0.035, 0.0942, 0.8944], ["La", 0.8553, 0.4534, 0.9273], ["O", 0.3289, 0.3659, 0.9039], ["O", 0.1947, 0.2913, 0.8046], ["N", 0.3747, 0.9079, 0.6824], ["O", 0.8339, 0.1474, 0.6383], ["O", 0.5793, 0.8288, 0.7585], ["La", 0.8223, 0.6877, 0.77], ["O", 0.4613, 0.0408, 0.9069], ["O", 0.7313, 0.2106, 0.9218], ["O", 0.3491, 0.4141, 0.7559], ["Ta", 0.3491, 0.5075, 0.7213], ["N", 0.3937, 0.8537, 0.8014], ["La", 0.6298, 0.0954, 0.6732], ["Ta", 0.9829, 0.8331, 0.9509], ["O", 0.6469, 0.4192, 0.7644], ["O", 0.5873, 0.3522, 0.9154], ["N", 0.6827, 0.8769, 0.8215], ["O", 0.4605, 0.1804, 0.6834], ["Ta", 0.8874, 0.0022, 0.655], ["O", 0.4502, 0.5959, 0.8054], ["La", 0.228, 0.5359, 0.9273], ["Ta", 0.5258, 0.7866, 0.798], ["La", 0.0271, 0.0446, 0.7228], ["O", 0.2802, 0.1599, 0.7271], ["O", 0.3704, 0.1169, 0.7892], ["Ta", 0.0105, 0.389, 0.8661], ["O", 0.7373, 0.021, 0.7103], ["O", 0.3531, 0.6823, 0.637], ["N", 0.3642, 0.166, 0.9564], ["La", 0.2054, 0.8773, 0.8971], ["O", 0.1334, 0.6127, 0.6863], ["N", 0.1576, 0.3048, 0.957], ["N", 0.7024, 0.6297, 0.8747], ["O", 0.8669, 0.8712, 0.6828], ["La", 0.2008, 0.2335, 0.8589], ["O", 0.0544, 0.4504, 0.7927], ["O", 0.917, 0.2125, 0.8488], ["O", 0.8108, 0.6668, 0.6358], ["O", 0.4737, 0.6677, 0.9061], ["La", 0.0003, 0.3662, 0.6682], ["O", 0.0017, 0.356, 0.9055], ["La", 0.4612, 0.5768, 0.8595], ["O", 0.2453, 0.562, 0.7486], ["O", 0.6811, 0.3327, 0.964], ["La", 0.63, 0.6061, 0.9269], ["La", 0.8069, 0.3745, 0.7899], ["O", 0.7697, 0.5898, 0.6967], ["La", 0.8987, 0.0662, 0.7989], ["N", 0.8567, 0.4393, 0.8653], ["La", 0.1658, 0.7111, 0.7645], ["La", 0.6366, 0.6546, 0.6678], ["Ta", 0.5382, 0.1901, 0.9378], ["La", 0.8516, 0.903, 0.8709], ["O", 0.6744, 0.8216, 0.9579], ["O", 0.0394, 0.2334, 0.7552], ["O", 0.4858, 0.4736, 0.6377], ["Ta", 0.3232, 0.3108, 0.942], ["O", 0.1813, 0.8703, 0.7308], ["O", 0.9728, 0.5069, 0.6363], ["O", 0.9288, 0.5683, 0.7592], ["O", 0.3156, 0.1491, 0.6306], ["O", 0.895, 0.9234, 0.7616], ["La", 0.6729, 0.1454, 0.875], ["La", 0.9312, 0.1374, 0.9308], ["O", 0.5368, 0.0403, 0.9634], ["O", 0.6972, 0.8662, 0.6383], ["La", 0.9752, 0.6982, 0.6683], ["O", 0.0032, 0.148, 0.6805], ["N", 0.0248, 0.0128, 0.8322], ["Ta", 0.3317, 0.0329, 0.7148], ["O", 0.1624, 0.3406, 0.6363], ["N", 0.2857, 0.9882, 0.8456], ["O", 0.9623, 0.8192, 0.9122], ["O", 0.4292, 0.3695, 0.8429], ["La", 0.4519, 0.3617, 0.7955], ["O", 0.8279, 0.6526, 0.9619], ["La", 0.6384, 0.3736, 0.7146], ["O", 0.0137, 0.4857, 0.96], ["O", 0.724, 0.9842, 0.895], ["N", 0.5117, 0.0638, 0.732], ["La", 0.5304, 0.8733, 0.9316]]}, "structure_after_r2scan": {"lattice_angstrom": [[9.567, 5.524, 0.0], [-9.567, 5.524, 0.0], [0.0, 0.0, 47.044]], "sites_fractional": [["Ga", 0.9984, 0.503, 0.5983], ["Ga", 0.1678, 0.8282, 0.5967], ["Ga", 0.0057, 0.0014, 0.5926], ["Ga", 0.1667, 0.3372, 0.5981], ["Ga", 0.3355, 0.6682, 0.597], ["Ga", 0.3317, 0.1673, 0.5924], ["Ga", 0.4974, 0.4996, 0.599], ["Ga", 0.67, 0.8401, 0.5981], ["Ga", 0.499, 0.0051, 0.5955], ["Ga", 0.6681, 0.336, 0.5895], ["Ga", 0.8297, 0.6694, 0.5975], ["Ga", 0.8371, 0.1683, 0.5982], ["N", 0.1676, 0.6635, 0.5827], ["N", 0.3309, 0.9985, 0.5812], ["N", 0.1675, 0.1728, 0.5813], ["N", 0.3346, 0.5017, 0.5833], ["N", 0.5031, 0.8389, 0.5838], ["N", 0.5013, 0.3365, 0.5822], ["N", 0.6624, 0.6694, 0.5839], ["N", 0.8356, 0.0029, 0.5827], ["N", 0.6717, 0.1694, 0.5829], ["N", 0.8329, 0.5048, 0.5825], ["N", 0.0014, 0.8304, 0.5826], ["N", 0.9983, 0.3354, 0.5838], ["Ga", 0.167, 0.666, 0.5416], ["Ga", 0.3323, 0.9986, 0.5405], ["Ga", 0.1663, 0.1685, 0.5405], ["Ga", 0.3333, 0.5, 0.542], ["Ga", 0.5005, 0.8333, 0.5419], ["Ga", 0.4993, 0.3349, 0.5404], ["Ga", 0.6656, 0.667, 0.5423], ["Ga", 0.8327, 0.0002, 0.5413], ["Ga", 0.6679, 0.1656, 0.5407], ["Ga", 0.8357, 0.5028, 0.5408], ["Ga", 0.0004, 0.8321, 0.5412], ["Ga", 0.0001, 0.3338, 0.5423], ["N", 0.0, 0.5, 0.5276], ["N", 0.1667, 0.8333, 0.5276], ["N", 0.0, 0.0, 0.5276], ["N", 0.1667, 0.3333, 0.5276], ["N", 0.3333, 0.6667, 0.5276], ["N", 0.3333, 0.1667, 0.5276], ["N", 0.5, 0.5, 0.5276], ["N", 0.6667, 0.8333, 0.5276], ["N", 0.5, 0.0, 0.5276], ["N", 0.6667, 0.3333, 0.5276], ["N", 0.8333, 0.6667, 0.5276], ["N", 0.8333, 0.1667, 0.5276], ["Ga", 0.0, 0.5, 0.486], ["Ga", 0.1667, 0.8333, 0.486], ["Ga", 0.0, 0.0, 0.486], ["Ga", 0.1667, 0.3333, 0.486], ["Ga", 0.3333, 0.6667, 0.486], ["Ga", 0.3333, 0.1667, 0.486], ["Ga", 0.5, 0.5, 0.486], ["Ga", 0.6667, 0.8333, 0.486], ["Ga", 0.5, 0.0, 0.486], ["Ga", 0.6667, 0.3333, 0.486], ["Ga", 0.8333, 0.6667, 0.486], ["Ga", 0.8333, 0.1667, 0.486], ["N", 0.1667, 0.6667, 0.4724], ["N", 0.3333, 1.0, 0.4724], ["N", 0.1667, 0.1667, 0.4724], ["N", 0.3333, 0.5, 0.4724], ["N", 0.5, 0.8333, 0.4724], ["N", 0.5, 0.3333, 0.4724], ["N", 0.6667, 0.6667, 0.4724], ["N", 0.8333, 1.0, 0.4724], ["N", 0.6667, 0.1667, 0.4724], ["N", 0.8333, 0.5, 0.4724], ["N", 0.0, 0.8333, 0.4724], ["N", 1.0, 0.3333, 0.4724], ["Ga", 0.1667, 0.6667, 0.4308], ["Ga", 0.3333, 1.0, 0.4308], ["Ga", 0.1667, 0.1667, 0.4308], ["Ga", 0.3333, 0.5, 0.4308], ["Ga", 0.5, 0.8333, 0.4308], ["Ga", 0.5, 0.3333, 0.4308], ["Ga", 0.6667, 0.6667, 0.4308], ["Ga", 0.8333, 1.0, 0.4308], ["Ga", 0.6667, 0.1667, 0.4308], ["Ga", 0.8333, 0.5, 0.4308], ["Ga", 0.0, 0.8333, 0.4308], ["Ga", 1.0, 0.3333, 0.4308], ["N", 0.0, 0.5, 0.4172], ["N", 0.1667, 0.8333, 0.4172], ["N", 0.0, 0.0, 0.4172], ["N", 0.1667, 0.3333, 0.4172], ["N", 0.3333, 0.6667, 0.4172], ["N", 0.3333, 0.1667, 0.4172], ["N", 0.5, 0.5, 0.4172], ["N", 0.6667, 0.8333, 0.4172], ["N", 0.5, 0.0, 0.4172], ["N", 0.6667, 0.3333, 0.4172], ["N", 0.8333, 0.6667, 0.4172], ["N", 0.8333, 0.1667, 0.4172], ["Ga", 0.0, 0.5, 0.3756], ["Ga", 0.1667, 0.8333, 0.3756], ["Ga", 0.0, 0.0, 0.3756], ["Ga", 0.1667, 0.3333, 0.3756], ["Ga", 0.3333, 0.6667, 0.3756], ["Ga", 0.3333, 0.1667, 0.3756], ["Ga", 0.5, 0.5, 0.3756], ["Ga", 0.6667, 0.8333, 0.3756], ["Ga", 0.5, 0.0, 0.3756], ["Ga", 0.6667, 0.3333, 0.3756], ["Ga", 0.8333, 0.6667, 0.3756], ["Ga", 0.8333, 0.1667, 0.3756], ["N", 0.1667, 0.6667, 0.362], ["N", 0.3333, 1.0, 0.362], ["N", 0.1667, 0.1667, 0.362], ["N", 0.3333, 0.5, 0.362], ["N", 0.5, 0.8333, 0.362], ["N", 0.5, 0.3333, 0.362], ["N", 0.6667, 0.6667, 0.362], ["N", 0.8333, 1.0, 0.362], ["N", 0.6667, 0.1667, 0.362], ["N", 0.8333, 0.5, 0.362], ["N", 0.0, 0.8333, 0.362], ["N", 1.0, 0.3333, 0.362], ["H", 0.3333, 1.0, 0.3403], ["H", 0.1667, 0.1667, 0.3403], ["H", 0.3333, 0.5, 0.3403], ["H", 0.5, 0.8333, 0.3403], ["H", 0.6667, 0.6667, 0.3403], ["H", 0.6667, 0.1667, 0.3403], ["H", 0.8333, 0.5, 0.3403], ["H", 0.0, 0.8333, 0.3403], ["H", 1.0, 0.3333, 0.3403], ["Ga", 0.0024, 0.4983, 0.9983], ["Ga", 0.1711, 0.8312, 0.0004], ["Ga", 0.0027, 0.0039, 0.0007], ["Ga", 0.1677, 0.3287, 0.9968], ["Ga", 0.3356, 0.6697, 0.9983], ["Ga", 0.3341, 0.1622, 0.9986], ["Ga", 0.4923, 0.4948, 0.9994], ["Ga", 0.6669, 0.8307, 0.9972], ["Ga", 0.5023, 0.0011, 0.001], ["Ga", 0.6651, 0.3331, 0.0007], ["Ga", 0.8271, 0.6583, 0.0025], ["Ga", 0.8318, 0.1667, 0.0088], ["N", 0.1667, 0.6644, 0.0133], ["N", 0.334, 0.9975, 0.0139], ["N", 0.1701, 0.1663, 0.0138], ["N", 0.3279, 0.4995, 0.0131], ["N", 0.5041, 0.8345, 0.0131], ["N", 0.4984, 0.3314, 0.014], ["N", 0.6624, 0.6636, 0.0131], ["N", 0.831, 0.9975, 0.0139], ["N", 0.6664, 0.1683, 0.0155], ["N", 0.8356, 0.4967, 0.0138], ["N", 0.999, 0.8298, 0.0132], ["N", 0.0028, 0.332, 0.0133], ["Ga", 0.1673, 0.6666, 0.0546], ["Ga", 0.3331, 0.0003, 0.0551], ["Ga", 0.1682, 0.1678, 0.0547], ["Ga", 0.3323, 0.5001, 0.0542], ["Ga", 0.5004, 0.8328, 0.0545], ["Ga", 0.4991, 0.3332, 0.0549], ["Ga", 0.6649, 0.6659, 0.0548], ["Ga", 0.8325, 0.997, 0.0558], ["Ga", 0.6646, 0.167, 0.0566], ["Ga", 0.8341, 0.4993, 0.0551], ["Ga", 0.0004, 0.833, 0.055], ["Ga", 0.0037, 0.336, 0.0554], ["N", 0.0, 0.5, 0.0688], ["N", 0.1667, 0.8333, 0.0688], ["N", 0.0, 0.0, 0.0688], ["N", 0.1667, 0.3333, 0.0688], ["N", 0.3333, 0.6667, 0.0688], ["N", 0.3333, 0.1667, 0.0688], ["N", 0.5, 0.5, 0.0688], ["N", 0.6667, 0.8333, 0.0688], ["N", 0.5, 0.0, 0.0688], ["N", 0.6667, 0.3333, 0.0688], ["N", 0.8333, 0.6667, 0.0688], ["N", 0.8333, 0.1667, 0.0688], ["Ga", 0.0, 0.5, 0.1104], ["Ga", 0.1667, 0.8333, 0.1104], ["Ga", 0.0, 0.0, 0.1104], ["Ga", 0.1667, 0.3333, 0.1104], ["Ga", 0.3333, 0.6667, 0.1104], ["Ga", 0.3333, 0.1667, 0.1104], ["Ga", 0.5, 0.5, 0.1104], ["Ga", 0.6667, 0.8333, 0.1104], ["Ga", 0.5, 0.0, 0.1104], ["Ga", 0.6667, 0.3333, 0.1104], ["Ga", 0.8333, 0.6667, 0.1104], ["Ga", 0.8333, 0.1667, 0.1104], ["N", 0.1667, 0.6667, 0.124], ["N", 0.3333, 1.0, 0.124], ["N", 0.1667, 0.1667, 0.124], ["N", 0.3333, 0.5, 0.124], ["N", 0.5, 0.8333, 0.124], ["N", 0.5, 0.3333, 0.124], ["N", 0.6667, 0.6667, 0.124], ["N", 0.8333, 1.0, 0.124], ["N", 0.6667, 0.1667, 0.124], ["N", 0.8333, 0.5, 0.124], ["N", 0.0, 0.8333, 0.124], ["N", 1.0, 0.3333, 0.124], ["Ga", 0.1667, 0.6667, 0.1656], ["Ga", 0.3333, 1.0, 0.1656], ["Ga", 0.1667, 0.1667, 0.1656], ["Ga", 0.3333, 0.5, 0.1656], ["Ga", 0.5, 0.8333, 0.1656], ["Ga", 0.5, 0.3333, 0.1656], ["Ga", 0.6667, 0.6667, 0.1656], ["Ga", 0.8333, 1.0, 0.1656], ["Ga", 0.6667, 0.1667, 0.1656], ["Ga", 0.8333, 0.5, 0.1656], ["Ga", 0.0, 0.8333, 0.1656], ["Ga", 1.0, 0.3333, 0.1656], ["N", 0.0, 0.5, 0.1792], ["N", 0.1667, 0.8333, 0.1792], ["N", 0.0, 0.0, 0.1792], ["N", 0.1667, 0.3333, 0.1792], ["N", 0.3333, 0.6667, 0.1792], ["N", 0.3333, 0.1667, 0.1792], ["N", 0.5, 0.5, 0.1792], ["N", 0.6667, 0.8333, 0.1792], ["N", 0.5, 0.0, 0.1792], ["N", 0.6667, 0.3333, 0.1792], ["N", 0.8333, 0.6667, 0.1792], ["N", 0.8333, 0.1667, 0.1792], ["Ga", 0.0, 0.5, 0.2208], ["Ga", 0.1667, 0.8333, 0.2208], ["Ga", 0.0, 0.0, 0.2208], ["Ga", 0.1667, 0.3333, 0.2208], ["Ga", 0.3333, 0.6667, 0.2208], ["Ga", 0.3333, 0.1667, 0.2208], ["Ga", 0.5, 0.5, 0.2208], ["Ga", 0.6667, 0.8333, 0.2208], ["Ga", 0.5, 0.0, 0.2208], ["Ga", 0.6667, 0.3333, 0.2208], ["Ga", 0.8333, 0.6667, 0.2208], ["Ga", 0.8333, 0.1667, 0.2208], ["N", 0.1667, 0.6667, 0.2344], ["N", 0.3333, 1.0, 0.2344], ["N", 0.1667, 0.1667, 0.2344], ["N", 0.3333, 0.5, 0.2344], ["N", 0.5, 0.8333, 0.2344], ["N", 0.5, 0.3333, 0.2344], ["N", 0.6667, 0.6667, 0.2344], ["N", 0.8333, 1.0, 0.2344], ["N", 0.6667, 0.1667, 0.2344], ["N", 0.8333, 0.5, 0.2344], ["N", 0.0, 0.8333, 0.2344], ["N", 1.0, 0.3333, 0.2344], ["H", 0.3333, 1.0, 0.2561], ["H", 0.1667, 0.1667, 0.2561], ["H", 0.3333, 0.5, 0.2561], ["H", 0.5, 0.8333, 0.2561], ["H", 0.6667, 0.6667, 0.2561], ["H", 0.6667, 0.1667, 0.2561], ["H", 0.8333, 0.5, 0.2561], ["H", 0.0, 0.8333, 0.2561], ["H", 1.0, 0.3333, 0.2561], ["O", 0.0154, 0.0019, 0.6318], ["Ta", 0.8108, 0.5862, 0.8535], ["O", 0.4974, 0.0521, 0.6328], ["Ta", 0.3126, 0.0038, 0.6519], ["O", 0.746, 0.548, 0.8151], ["La", 0.3036, 0.2955, 0.6671], ["N", 0.9841, 0.9863, 0.9614], ["O", 0.027, 0.7964, 0.7915], ["N", 0.4612, 0.4791, 0.96], ["O", 0.3442, 0.7022, 0.9601], ["O", 0.4809, 0.4818, 0.7039], ["O", 0.1929, 0.0209, 0.6799], ["Ta", 0.1487, 0.3963, 0.7707], ["O", 0.2076, 0.4061, 0.6985], ["O", 0.4256, 0.6958, 0.6954], ["N", 0.9867, 0.7638, 0.853], ["Ta", 0.4061, 0.0176, 0.8156], ["Ta", 0.3064, 0.7336, 0.6701], ["N", 0.1937, 0.8253, 0.6368], ["O", 0.7858, 0.3195, 0.6912], ["O", 0.5861, 0.1733, 0.8235], ["Ta", 0.6366, 0.009, 0.7444], ["N", 0.2058, 0.4881, 0.8599], ["O", 0.091, 0.6102, 0.897], ["O", 0.7494, 0.1477, 0.7705], ["Ta", 0.0985, 0.9036, 0.8252], ["O", 0.1542, 0.8317, 0.9604], ["O", 0.0242, 0.0809, 0.8947], ["La", 0.8463, 0.4492, 0.9271], ["O", 0.3057, 0.3693, 0.9037], ["O", 0.1658, 0.3033, 0.8022], ["N", 0.3753, 0.9199, 0.6827], ["O", 0.8353, 0.1523, 0.6386], ["O", 0.5845, 0.8253, 0.7597], ["La", 0.7933, 0.6949, 0.7737], ["O", 0.4252, 0.0189, 0.9091], ["O", 0.7012, 0.2129, 0.9171], ["O", 0.3395, 0.4328, 0.756], ["Ta", 0.351, 0.5292, 0.72], ["N", 0.3912, 0.8485, 0.8005], ["La", 0.6332, 0.1068, 0.675], ["Ta", 0.9893, 0.8289, 0.9502], ["O", 0.61, 0.3868, 0.7667], ["O", 0.5232, 0.3327, 0.9173], ["N", 0.6889, 0.9026, 0.8229], ["O", 0.4654, 0.191, 0.6856], ["Ta", 0.889, 0.0089, 0.6554], ["O", 0.4762, 0.6067, 0.8068], ["La", 0.222, 0.5251, 0.928], ["Ta", 0.5324, 0.7941, 0.7996], ["La", 0.027, 0.0433, 0.7233], ["O", 0.2817, 0.1678, 0.7293], ["O", 0.298, 0.068, 0.7941], ["Ta", 0.0234, 0.4359, 0.8697], ["O", 0.7273, 0.0205, 0.7109], ["O", 0.3584, 0.6836, 0.636], ["N", 0.3538, 0.1616, 0.9585], ["La", 0.1849, 0.8444, 0.8914], ["O", 0.1322, 0.6237, 0.6861], ["N", 0.1632, 0.3047, 0.9568], ["N", 0.6982, 0.6303, 0.8765], ["O", 0.8665, 0.8766, 0.6831], ["La", 0.1685, 0.2438, 0.8599], ["O", 0.0323, 0.4617, 0.7856], ["O", 0.9269, 0.252, 0.8491], ["O", 0.8139, 0.6735, 0.6357], ["O", 0.4656, 0.671, 0.9061], ["La", 0.0029, 0.3726, 0.6688], ["O", 0.9941, 0.3425, 0.905], ["La", 0.4565, 0.5674, 0.8594], ["O", 0.2353, 0.5767, 0.7456], ["O", 0.6704, 0.3288, 0.9623], ["La", 0.6284, 0.6205, 0.928], ["La", 0.779, 0.3685, 0.7909], ["O", 0.7691, 0.599, 0.6948], ["La", 0.9064, 0.0872, 0.7981], ["N", 0.8321, 0.4346, 0.8672], ["La", 0.1253, 0.7018, 0.7604], ["La", 0.6327, 0.6616, 0.6676], ["Ta", 0.5158, 0.1773, 0.9362], ["La", 0.8433, 0.8989, 0.8685], ["O", 0.6723, 0.8298, 0.958], ["O", 0.0302, 0.239, 0.7509], ["O", 0.4875, 0.4782, 0.6377], ["Ta", 0.3331, 0.314, 0.9408], ["O", 0.1639, 0.8791, 0.7276], ["O", 0.9735, 0.5077, 0.636], ["O", 0.8833, 0.5718, 0.7547], ["O", 0.3226, 0.1607, 0.6309], ["O", 0.8921, 0.9331, 0.7625], ["La", 0.6974, 0.1593, 0.8695], ["La", 0.9288, 0.1285, 0.9304], ["O", 0.5346, 0.0411, 0.9633], ["O", 0.7007, 0.8721, 0.6379], ["La", 0.9737, 0.7101, 0.6695], ["O", 0.0021, 0.1527, 0.6814], ["N", 0.0249, 0.0209, 0.8318], ["Ta", 0.3329, 0.0413, 0.7156], ["O", 0.1621, 0.3405, 0.6366], ["N", 0.2773, 0.9566, 0.8468], ["O", 0.9683, 0.8119, 0.9115], ["O", 0.3954, 0.3532, 0.8413], ["La", 0.4103, 0.3355, 0.794], ["O", 0.8281, 0.6541, 0.9617], ["La", 0.652, 0.3936, 0.7168], ["O", 0.0081, 0.483, 0.9597], ["O", 0.7277, 0.988, 0.8957], ["N", 0.4973, 0.0529, 0.7348], ["La", 0.5279, 0.8799, 0.9299]]}, "definitions": "The barrier for holes is the channel's valence edge less the insulator's, and that for electrons is the insulator's conduction edge less the channel's. By our own rule, the glass's valence edge passes over one filled level for every 20 anions, which in oxides usually puts it 0.2 to 0.7 eV under the highest, and with nitrogen can put it further. Its conduction edge passes over up to as many empty levels that are spread over fewer than ten atoms.", "run_times": ["r²SCAN and HSE06 on the channel's crystal (4 atoms): 11 s on 16 vCPUs (Intel Xeon).", "melt, quench and vibrations of the glass with PET-MAD, 6 runs (95 atoms): 1,304 to 1,550 s each on 4 vCPUs (AMD EPYC, Intel Xeon).", "r²SCAN relaxation of the glass in the DFT code, 6 runs (95 atoms): 236 to 1,063 s each on 16 vCPUs (Intel Xeon).", "levels of the glass in the DFT code, once with HSE06 and twice with dielectric-dependent PBE0, 6 runs (95 atoms): 405 to 642 s each on 16 vCPUs (Intel Xeon).", "melt and quench of the insulator on the channel with PET-MAD, 10 runs (277 atoms): 941 to 5,891 s each on 16 vCPUs (AMD EPYC, Intel Xeon).", "r²SCAN relaxation of the stack in the DFT code, 10 runs (367 atoms): 528 to 1,351 s each on 16 vCPUs (Intel Xeon)."]}